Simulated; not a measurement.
{"formula": "MnSnGeO6", "space_group": "P4_2nm", "property": "piezoelectric response", "method": {"name": "r²SCAN+U (U = 1.7 eV on Mn), from the Berry phases and stresses of strained cells, the Born charges and the vibrations at Γ, at 0 K, with those charges from Berry phases, and with the electronic permittivity in HSE06, in its magnetic order", "program": "dft", "known_error": "In our tests of r²SCAN on three crystals like wurtzite, d₃₃ was 2 to 20% from the measured one, and a soft crystal's coefficients, or those whose electrons' and atoms' parts largely cancel, can be much further off; none of those tests was on a magnet."}, "notes": ["Perturbation theory here doesn't take r²SCAN with spin, so the electronic permittivity, on which k² and g rest in part, is HSE06's. In our tests HSE06's electronic permittivity was 5% below the measured one in MnO, and 7 to 25% below PBEsol+U's in four oxides.", "The coefficients are the independent ones of one domain, in Voigt's notation, with x along a and y in the plane of a and b. e is for a held strain, and d for a free crystal. Both change sign in the inverted crystal.", "The values leave out spin–orbit coupling.", "The remaining notes are on the crystal's structure and ground state.", "In our tests on oxides, the gap in r²SCAN with a U missed measured ones by 0.5 eV on average, and was about as often too wide as too narrow.", "r²SCAN+U can choose the wrong magnetic order, or give one to a crystal that really has none."], "caution": "Some of these results are doubtful; see the notes after them.", "structure": {"cell": {"a": 4.526, "c": 8.97}, "sites": [["Mn", "2a", 0, 0, 0], ["Sn", "2a", 0, 0, 0.3329], ["Ge", "2a", 0, 0, 0.6657], ["O", "4c", 0.1815, 0.1815, 0.8316], ["O", "4c", 0.2003, 0.2003, 0.5096], ["O", "4c", 0.2014, 0.2014, 0.1571]], "relaxed_in": "r²SCAN+U (U = 1.7 eV on Mn)", "starting_structure": "a calculated one from the Alexandria database"}, "values": {"largest_longitudinal_e_C_per_m2": 0.11, "largest_longitudinal_d_pC_per_N": 0.4, "largest_shear_d_pC_per_N": 0.8, "size_of_hydrostatic_d_pC_per_N": 0.2, "largest_longitudinal_g_mV_m_per_N": 2.6, "largest_thickness_coupling_k2_percent": 0.0, "largest_shear_thickness_coupling_k2_percent": 0.1, "largest_clamped_film_e31f_C_per_m2": 0.11, "largest_harvesting_figure_GPa": 0.09, "e_C_per_m2": {"e15": 0.11, "e31": 0.05, "e33": 0.04}, "d_pC_per_N": {"d15": 0.8, "d31": 0.1, "d33": 0.0}, "elastic_constants_GPa": {"C11": 299, "C12": 199, "C13": 154, "C33": 502, "C44": 129, "C66": 229}}, "ground_state": {"method": "r²SCAN+U", "program": "dft", "energy_above_hull_meV_per_atom": 42, "magnetic_order": "ferromagnetic"}, "notes_on_the_results": {"notes": ["The longitudinal e is largest in size along any direction 51° from c, at +0.11 C/m². Of that, 0.00 comes from the electrons with the atoms held, and +0.11 from the atoms' shifts, to which the vibration at 277 cm⁻¹ (60% Ge and 36% O, by kinetic energy) gives +0.18.", "A plate's most nearly longitudinal thickness vibration has a coupling k² of under 0.1%, however the plate is cut. A shear thickness vibration's k² is up to 0.1%, with the normal along any direction normal to c. Its motion is along (x, y, z) = (0.00, 0.00, 1.00) if the normal lies along x, with an e of 0.11 C/m² in size and a stiffness at zero field of 129 GPa. The static permittivity along that normal is 16.7.", "In a film that its substrate holds in the plane, the transverse coefficient e₃₁,f, which is the charge on its faces for a stretch in the plane, is up to 0.11 C/m² in size, with the film's normal along (x, y, z) = (0.61, 0.61, 0.51). With that normal, e₃₁,f is −0.11 C/m² for a stretch along (x, y, z) = (−0.36, −0.36, 0.86), against 0.00 for one across that. Of the −0.11, +0.03 comes from the electrons with the atoms held, and −0.14 from the atoms' shifts, to which the vibration at 277 cm⁻¹ (60% Ge and 36% O, by kinetic energy) gives −0.26. The harvesting figure e₃₁,f²/ε is up to 0.09 GPa, with the normal along (x, y, z) = (0.60, 0.60, 0.52), where the film's relative permittivity is 15.8.", "In size, the largest longitudinal d is 0.4 pC/N, along any direction 54° from c. The largest voltage coefficient g of a plate with electrodes on its faces, which is d over the free crystal's permittivity, both along its normal, is 2.6 mV m/N, along any direction 52° from c. The largest shear coefficient of any cut is 0.8 pC/N in size, with the field along any direction normal to c, and the shear in a plane that contains the field. The hydrostatic coefficient, which is the polarisation that an equal pressure on all sides gives, is 0.2 pC/N in size. For a field along the polar axis, in whichever sense gives the larger result, the least of the three principal strain coefficients is 0.0 pC/N. That is no further from zero than its error of 0.8 pC/N, so its sign isn't settled.", "For comparison, the crystal was relaxed again and calculated wholly in PBEsol, with a U of 3.9 eV on Mn. Its volume there is 0.8% larger. Its gap on the k-mesh is then 0.63 eV. That gives a largest longitudinal e of 0.11 C/m² and d of 0.4 pC/N. That relaxation, and any run in PBEsol with phonons or Berry phases, count in this record's times, but not in its values."]}, "run_times": {"this_property": ["r²SCAN+U finite-difference Γ-point phonons with their ground state (18 atoms, 128 k-points, spin-polarised): 4.1 min on 16 vCPUs (AMD EPYC).", "r²SCAN+U single point with Berry-phase polarisation, 27 runs (18 atoms, spin-polarised): from 15 s (256 k-points) to 65 s (320 k-points) on 16 vCPUs (AMD EPYC), summing to 15 min.", "HSE06 single point (18 atoms, 75 k-points, spin-polarised): 49 s on 16 vCPUs (AMD EPYC).", "HSE06 DFPT permittivity and Born charges with their ground state (18 atoms, 75 k-points, further k-points of its own for the field's response, spin-polarised): 4.3 min on 32 vCPUs (AMD EPYC).", "PBEsol+U single point, 3 runs (18 atoms, spin-polarised): from 16 s (75 k-points) to 34 s (256 k-points) on 4 vCPUs (AMD EPYC), summing to 77 s.", "PBEsol+U relaxation (18 atoms, 100 k-points, spin-polarised, 6 steps): 17 s on 16 vCPUs (AMD EPYC).", "PBEsol+U single point with band energies (18 atoms, 192 k-points, bands at 73 k-points, spin-polarised): 18 s on 16 vCPUs (AMD EPYC).", "PBEsol+U single point with band energies (18 atoms, 192 k-points, bands at 6 k-points, spin-polarised): 33 s on 4 vCPUs (AMD EPYC).", "PBEsol+U DFPT Γ-point phonons, permittivity and Born charges with their ground state (18 atoms, 128 k-points, further k-points of its own for the field's response, spin-polarised): 2.9 min on 16 vCPUs (AMD EPYC).", "PBEsol+U single point with Berry-phase polarisation, 5 runs (18 atoms, 500 k-points, spin-polarised): 18 to 25 s each on 16 vCPUs (AMD EPYC), summing to 1.8 min.", "Together these used 9.1 vCPU-hours."]}}